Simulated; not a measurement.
{"formula": "MnGa2Al6", "space_group": "P-62m", "property": "a calculation that gave no result", "of": {"calculation": "the vibrations' shifts with pressure"}, "method": {"name": "the vibrations' shifts with pressure, for the crystal as relaxed in r²SCAN", "program": "dft"}, "notes": ["The remaining notes are on the crystal's structure and ground state.", "r²SCAN can give a metal moments that are too large, or that the real one lacks, and can choose the wrong order."], "caution": "Some of these results are doubtful; see the notes after them.", "structure": {"cell": {"a": 7.362, "c": 2.995}, "sites": [["Mn", "1a", 0, 0, 0], ["Ga", "2d", "1/3", "2/3", 0.5], ["Al", "3f", 0.3619, 0, 0], ["Al", "3g", 0.7169, 0, 0.5]], "relaxed_in": "r²SCAN", "starting_structure": "a calculated one from the Alexandria database"}, "ground_state": {"method": "r²SCAN", "program": "dft", "energy_above_hull_meV_per_atom": 88, "magnetic_order": "ferromagnetic"}, "notes_on_the_results": {"notes": ["No shifts with pressure are given, since the cell's shape doesn't follow smoothly."]}, "run_times": {"this_calculation": ["r²SCAN relaxation in a fixed cell, 7 runs (9 atoms, 833 k-points, spin-polarised): from 15 s (1 step) to 39 s (4 steps) on 16 vCPUs (AMD EPYC), summing to 2.6 min."]}}